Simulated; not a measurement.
{"title": "MeOH breaking the last Si–N back bond of (*N)SiF₃, on β-Si₃N₄(0001) with 6.0 NH₂ and 6.0 NH per nm² (after 2 HF)", "sort": "cleavage of the last back bond", "process": "chemical etching, by neutral molecules or atoms in a vacuum, with no ions, light or solvent", "equation": "(*N)SiF₃ + MeOH(g) → *NH + SiF₃(OCH₃)(g)", "notation": "A star marks an atom that is bound to the rest of the solid, a dot a dangling bond, and (g) one molecule or atom in the gas.", "surface": "β-Si₃N₄(0001) with 6.0 NH₂ and 6.0 NH per nm². On the reacting Si atom, F took the place of NH₂. The surface had already been through (*N)₂(*NH)SiF + HF(g) → (*N)₂SiF₂···*NH₂. Then came (*N)₂SiF₂ + HF(g) → (*N)SiF₃ + *NH. Each earlier step gave the lowest such product that a search found, whatever its barrier. In the form from which the energies count, the reacting atom also has a dative bond (Si85–N148), which the step's equation leaves out.", "molecules": ["MeOH, methanol"], "series": [{"series": "A molecule breaks one of a surface atom's bonds (the proton's relay: none; the surface: β-Si₃N₄(0001) with 6.0 NH₂ and 6.0 NH per nm²; the site: 1; the bond: to *N (a back bond); the atom's end groups: F₃; the atom's bonds to the solid: 1; the earlier steps: 2 × HF)", "what_changes": "the etchant", "here": "MeOH"}, {"series": "A molecule breaks one of a surface atom's bonds (the etchant: MeOH; the proton's relay: none; the atom's end groups: F₃; the atom's bonds to the solid: 1; the earlier steps: 2 × HF; the kind of bond: one to the solid)", "what_changes": "the surface and its site", "here": "β-Si₃N₄(0001) with 6.0 NH₂ and 6.0 NH per nm²; site 1; (*N)SiF₃; bond to *N (a back bond)"}, {"series": "A molecule breaks one of a surface atom's bonds (the etchant: MeOH; the proton's relay: none; the surface: β-Si₃N₄(0001) with 6.0 NH₂ and 6.0 NH per nm²; the site: 1; the atom's end groups at first: F; the kind of bond: one to the solid; the earlier steps' gas: HF)", "what_changes": "the number of earlier steps on that atom", "here": "2, (*N)SiF₃, bond to *N (a back bond)"}], "method": {"slab": "The slab was cut from the bulk crystal, with five atomic planes. Its lowest layers are held at the bulk's places, and their cut bonds are capped with H. Its top was annealed with the learned potential PET-MAD-S 1.6, and r²SCAN+rVV10 then chose among several forms. For this record DFT relaxed all but the 60 held atoms of the slab's 161 (Si₄₅N₆₈H₄₅F₃), in a periodic cell of 13.16 by 13.16 Å at 120° (1.50 nm²) that is 25 Å high. The cell's sides and the held atoms' places were set beforehand, with our DFT code, another plane-wave PAW code.", "dft": "Plane-wave PAW DFT in VASP 6.6.1, with a cutoff of 500 eV, the Γ point alone, Gaussian smearing of 0.01 eV and a dipole correction. Each gas is one molecule in a box, at the same cutoff. The PAW datasets are VASP's C_GW_new, F_GW_new, H_GW, N_GW_new, O_GW_new and Si, whose projectors are applied in real space on slabs. Structures were converged on r²SCAN+rVV10's own forces, to 0.03 eV/Å unless a doubt says otherwise, by our optimiser, in which a learned potential only chooses the next point. Each energy is then a single point from a fresh start, with its total moment held at a whole number. Where a closed shell on a slab had orbitals that polarise easily, or a narrow gap, a start with opposed moments was tried too, and a triplet if that won, if the gap was narrow or, in r²SCAN+rVV10, if one atom had filled and empty levels close together. A molecule with a small gap was tried at other total moments. Other methods began from r²SCAN+rVV10's moments, and on a slab kept an open shell's total. The lowest state is given, and that search can miss a lower one. The values in HSE06-D3(BJ), rev-vdW-DF2 and RPBE are such single points on r²SCAN+rVV10's structures, and not those methods' own minima or saddles. RPBE has no dispersion term, so can put a state that dispersion binds, as it does a large adsorbed molecule, far too high. Short launches in RPBE start each run, seed its spins, and print the charges of r²SCAN+rVV10's orbitals, which they then hold still. Their energies and forces, of which VASP can warn, aren't used. HSE06's exact exchange is on VASP's coarser grid (PRECFOCK = Fast), which by an estimate puts about 1% of such cases off by 0.02 to 0.05 eV, or over 10% of a small value.", "search": "Paths were searched with the potential PET-MAD (PET-MAD-S 1.6, learned from r²SCAN without spin), with D3(BJ) added. From 1 choice of reacting atoms it relaxed 179 poses with the bonds half made, tried to climb from 26 of them to saddles, and drove the bonds from 16 other starts, and found 26 paths, repeats included. 5 of the lowest paths were then tried in DFT. The record gives one that runs downhill from the gas if there is one, and otherwise the lowest, preferring those without side reactions. Each saddle has a negative curvature in DFT, and was followed down on both sides. A lower path, or another reaction altogether, may exist. Any barrier between the gas and the path's start wasn't searched for in DFT. Beside those counts, a second search from 40 new starts, with another learned potential, offered DFT two further paths. The lowest product was also sought by a second search, from new starts.", "clusters": "A value “on a cluster” is the slab's in HSE06-D3(BJ), plus the named method's less HSE06-D3(BJ)'s on CH11F3N2OSi3, which is cut from each structure around the reacting atoms, with H on its 5 cut bonds. A gas is its own cluster. Those runs are PySCF's, all-electron and scalar-relativistic (X2C), with density fitting and no counterpoise correction. The functionals are in x2c-TZVPPall with added diffuse functions, and the VV10 and rVV10 terms are evaluated on densities that were converged without them. CCSD(T) is on restricted Hartree–Fock orbitals in x2c-TZVPPall, with a frozen core, and without the empty natural orbitals that MP2 and HSE06 hardly fill. MP2 adds those orbitals and the step to x2c-QZVPPall with diffuse functions, without extrapolating. Whatever the cluster leaves out, such as most of a molecule's binding by dispersion, stays the hybrid's. As a test of the cut, the change from r²SCAN+rVV10 to HSE06-D3(BJ) in the barrier differs by 0.00 eV between cluster and slab, or 0% of that value. In six steps of deposition, ωB97M-V's values on a cluster lay a mean 0.07 eV (6%) from its values on the whole slab in our DFT code, mostly binding more, and 0.19 eV (25%) for one adsorption.", "zero_point_terms": "They are harmonic, from the vibrations of 13 atoms at and around the reacting bonds, with all the others held. DFT's are from central differences of 0.03 Å, which soften the turning of an X–H, so that a free H₂'s or HF's reads up to about 200i cm⁻¹. "}, "known_errors": ["Where 17 saddles from the same search were set against experiments, mostly for small molecules on silicon and metals, r²SCAN+rVV10's energy from the gas was off by 0.38 eV on average (70% of their mean size), and too low in 16. Against seven measured activation energies of eliminations from silanes, halodisilanes and germanes in the gas, r²SCAN+rVV10 with zero-point terms was off by 0.18 eV on average (8%), and missed our mark on the changes between like reactions (0.28 eV off, or about 100% of their mean size). On those molecules ωB97M-V (7%) and CCSD(T) (5%) met our marks. The highest step of one atom's removal didn't predict the measured activation energies of eight whole etches of Si and SiO₂, and missed our mark. Three of those, all by halogens or their atoms, had a stage for which no path to a stable product was found, and the other five were off by 0.8 eV on average (about 80%). These checks, and any counts of repeated searches, are from calculations in our DFT code, another code. The quickest 26 of 28 steps that were searched afresh in both codes had the same sort of outcome, though in one a search found only a part of the path. Their r²SCAN+rVV10 barriers and other energies differed by a mean 0.018 eV (under 2%), and by at most 0.05 eV but for two reaction energies (0.13 and 0.28 eV), whose searches probably found different products. The other 2 weren't compared.", "In a random 44 steps with a whole barrier, a harder search from another seed moved that by a mean 0.04 eV (3%), and lowered no highest saddle by over 0.05 eV, but in two it found only a barrier 0.3 or 0.5 eV (5 or 48%) higher. Of eight with a partial or stray path, it lowered one by 1.05 eV (75% of those barriers' mean). Of 11 with no barrier, it gave a saddle in one. ", "Energies are electronic ones, extrapolated to no smearing, with no zero-point, thermal or entropy terms and no spin–orbit coupling. They hold for this slab and coverage, and the slab's size wasn't varied for this case.", "A surface that earlier steps prepared may not be in its lowest form. "], "doubts": ["The crystal's own narrow channels run straight through the slab, to its held back."], "reacting_bonds": {"mechanism_searched": "The reacting Si atom gains OCH₃, and the N atom from which it parts gains H.", "site_and_mechanism": "directly", "bonds_to_form": ["Si85–O163", "N94–H167"], "bonds_to_break": ["O163–H167", "Si85–N94"]}, "outcome": "Two saddles were found on the path.", "values": [{"quantity": "barrier", "definition": "The energy of saddle 2 less that of the adsorbed complex. It's the path's largest rise from a minimum to a later saddle. The path itself starts 0.03 eV above the latter, and no barrier between those two was calculated.", "eV": {"r²SCAN+rVV10": 0.94, "CCSD(T) on a cluster": 1.1, "HSE06-D3(BJ)": 1.06, "rev-vdW-DF2": 0.91, "RPBE": 1.23, "ωB97M-V on a cluster": 1.07}, "agreement": "The slab's 3 methods with dispersion span 0.15 eV, or 16% of r²SCAN+rVV10's value.", "zero_point_term_to_add_eV": {"r²SCAN+rVV10": -0.07}}, {"quantity": "saddle's energy from the gas", "definition": "The energy of saddle 2 less that of the reactants apart. It's negative where the saddle lies below the gas's level.", "eV": {"r²SCAN+rVV10": 0.35, "CCSD(T) on a cluster": 0.55, "HSE06-D3(BJ)": 0.5, "rev-vdW-DF2": 0.38, "RPBE": 1.11, "ωB97M-V on a cluster": 0.52}, "agreement": "The slab's 3 methods with dispersion agree on the sign, and span 0.15 eV, or 43% of r²SCAN+rVV10's value. RPBE, without dispersion, has the same sign as r²SCAN+rVV10.", "zero_point_term_to_add_eV": {"r²SCAN+rVV10": -0.02}}, {"quantity": "reverse barrier", "definition": "The energy of saddle 2 less that of the path's end. It's the largest such rise on the way back from the path's end.", "eV": {"r²SCAN+rVV10": 1.41, "CCSD(T) on a cluster": 1.59, "HSE06-D3(BJ)": 1.48, "rev-vdW-DF2": 1.33, "RPBE": 1.71, "ωB97M-V on a cluster": 1.55}, "agreement": "The slab's 3 methods with dispersion span 0.15 eV, or 11% of r²SCAN+rVV10's value.", "zero_point_term_to_add_eV": {"r²SCAN+rVV10": -0.08}}, {"quantity": "adsorption energy", "definition": "The energy of the adsorbed complex less that of the reactants apart. It's negative where the gas binds, before it reacts. Only places near the reacting sites were searched.", "eV": {"r²SCAN+rVV10": -0.58, "CCSD(T) on a cluster": -0.55, "HSE06-D3(BJ)": -0.56, "rev-vdW-DF2": -0.54, "RPBE": -0.12, "ωB97M-V on a cluster": -0.55}, "agreement": "The slab's 3 methods with dispersion agree on the sign, and span 0.04 eV, or 7% of r²SCAN+rVV10's value. RPBE, without dispersion, has the same sign as r²SCAN+rVV10.", "zero_point_term_to_add_eV": {"r²SCAN+rVV10": 0.05}}, {"quantity": "reaction energy", "definition": "The energy of the products apart less that of the reactants apart. It's negative where the step releases energy. The surface after was relaxed from this path's end, and may not be in its lowest form.", "eV": {"r²SCAN+rVV10": -0.24, "CCSD(T) on a cluster": -0.31, "HSE06-D3(BJ)": -0.17, "rev-vdW-DF2": -0.24, "RPBE": -0.69, "ωB97M-V on a cluster": -0.22}, "agreement": "The slab's 3 methods with dispersion agree on the sign, and span 0.07 eV, or 29% of r²SCAN+rVV10's value. RPBE, without dispersion, has the same sign as r²SCAN+rVV10.", "zero_point_term_to_add_eV": {"r²SCAN+rVV10": 0.03}}, {"quantity": "reaction energy before anything leaves", "definition": "The energy of the path's end less that of the reactants apart.", "eV": {"r²SCAN+rVV10": -1.06, "CCSD(T) on a cluster": -1.04, "HSE06-D3(BJ)": -0.97, "rev-vdW-DF2": -0.95, "RPBE": -0.6, "ωB97M-V on a cluster": -1.02}, "agreement": "The slab's 3 methods with dispersion agree on the sign, and span 0.11 eV, or 10% of r²SCAN+rVV10's value. RPBE, without dispersion, has the same sign as r²SCAN+rVV10.", "zero_point_term_to_add_eV": {"r²SCAN+rVV10": 0.06}}, {"quantity": "desorption energy of what leaves", "definition": "The energy of the products apart less that of the path's end. It includes the surface's relaxation afterwards, and no barrier to it was searched for.", "eV": {"r²SCAN+rVV10": 0.82, "CCSD(T) on a cluster": 0.73, "HSE06-D3(BJ)": 0.8, "rev-vdW-DF2": 0.72, "RPBE": -0.09, "ωB97M-V on a cluster": 0.8}, "agreement": "The slab's 3 methods with dispersion agree on the sign, and span 0.10 eV, or 12% of r²SCAN+rVV10's value. RPBE, without dispersion, has the opposite sign to r²SCAN+rVV10.", "zero_point_term_to_add_eV": {"r²SCAN+rVV10": -0.03}}], "rate_constants": {"about": "log₁₀ of rates in s⁻¹ over one saddle at one site, by harmonic transition-state theory. Each takes its method's energies, and r²SCAN+rVV10's quantum vibrations of the atoms that the zero-point terms cover, with those under 50 cm⁻¹ raised to that. The spread is that of the methods with dispersion. It isn't the whole error, since tunnelling, other paths, anharmonic motion and the other atoms' entropy are left out. None is given where a barrier is too low for the theory, or from a molecule that the method binds by under 3kT. They haven't been checked against measurements, and aren't rates of growth or etching.", "tables": [{"of": "From the gas over saddle 2. It's for a free site and an ideal gas at 1 Torr, and holds while adsorbed molecules mostly desorb again. None is given where they would mostly fill the site.", "rates": [{"celsius": 25, "log10_per_second": {"r²SCAN+rVV10": -5.0, "CCSD(T) on a cluster": -8.3, "HSE06-D3(BJ)": -7.5, "rev-vdW-DF2": -5.4, "RPBE": -17.8, "ωB97M-V on a cluster": -7.8}, "spread_in_decades": 3.3}, {"celsius": 250, "log10_per_second": {"r²SCAN+rVV10": -2.5, "CCSD(T) on a cluster": -4.4, "HSE06-D3(BJ)": -4.0, "rev-vdW-DF2": -2.8, "RPBE": -9.8, "ωB97M-V on a cluster": -4.2}, "spread_in_decades": 1.9}, {"celsius": 600, "log10_per_second": {"r²SCAN+rVV10": -1.1, "CCSD(T) on a cluster": -2.2, "HSE06-D3(BJ)": -1.9, "rev-vdW-DF2": -1.2, "RPBE": -5.4, "ωB97M-V on a cluster": -2.0}, "spread_in_decades": 1.1}]}, {"of": "From the adsorbed complex over saddle 2. The molecule can desorb instead, so this doesn't rank gases by how readily they react.", "rates": [{"celsius": 25, "log10_per_second": {"r²SCAN+rVV10": -3.5, "CCSD(T) on a cluster": -6.2, "HSE06-D3(BJ)": -5.7, "rev-vdW-DF2": -3.1, "RPBE": null, "ωB97M-V on a cluster": -5.8}, "spread_in_decades": 3.1}, {"celsius": 250, "log10_per_second": {"r²SCAN+rVV10": 2.6, "CCSD(T) on a cluster": 1.1, "HSE06-D3(BJ)": 1.4, "rev-vdW-DF2": 2.8, "RPBE": null, "ωB97M-V on a cluster": 1.3}, "spread_in_decades": 1.7}, {"celsius": 600, "log10_per_second": {"r²SCAN+rVV10": 5.9, "CCSD(T) on a cluster": 5.0, "HSE06-D3(BJ)": 5.2, "rev-vdW-DF2": 6.0, "RPBE": null, "ωB97M-V on a cluster": 5.1}, "spread_in_decades": 1.0}]}, {"of": "Backwards from the path's end over saddle 2. The molecule can desorb instead, so this doesn't rank gases by how readily they react.", "rates": [{"celsius": 25, "log10_per_second": {"r²SCAN+rVV10": -10.7, "CCSD(T) on a cluster": -13.8, "HSE06-D3(BJ)": -11.8, "rev-vdW-DF2": -9.4, "RPBE": null, "ωB97M-V on a cluster": -13.0}, "spread_in_decades": 4.4}, {"celsius": 250, "log10_per_second": {"r²SCAN+rVV10": -1.1, "CCSD(T) on a cluster": -2.8, "HSE06-D3(BJ)": -1.7, "rev-vdW-DF2": -0.3, "RPBE": null, "ωB97M-V on a cluster": -2.4}, "spread_in_decades": 2.5}, {"celsius": 600, "log10_per_second": {"r²SCAN+rVV10": 4.1, "CCSD(T) on a cluster": 3.0, "HSE06-D3(BJ)": 3.7, "rev-vdW-DF2": 4.5, "RPBE": null, "ωB97M-V on a cluster": 3.3}, "spread_in_decades": 1.5}]}]}, "notes": ["The search met a form of the surface 0.13 eV below the one that it began from, and energies count from the lower. A state that doesn't share that form may be too high by about as much.", "Where two minima follow each other on the path, the saddle between them wasn't located. They can differ in conformation or in bonding.", "A separate search over sites and conformers found no product of this equation alone that lies more than 0.05 eV below this path's."], "states": {"about": "All of these are r²SCAN+rVV10's, unless a key names another method. An atom's number is its place in the cell, and a bonded neighbour is any atom within about 1.3 times the sum of the covalent radii, which at a saddle can be a mere contact. Energies count from the surface before the step, with any arriving gas far away. An imaginary wavenumber is from DFT's curvature along a direction that the optimiser's model gave, so its size is roughly a lower limit. Stiff vibrations are the harmonic ones above 1300 cm⁻¹, of the atoms around the reacting bonds alone. A slab's gap and edges are those of the whole thin slab at its k-points, surface states and underside included, so they aren't the material's own. Where a molecule has no bound empty level, its LUMO is a state of its box. The dipole is the whole cell's, and is positive where its positive end is on top. Bader's charges are from VASP's smooth valence density, in basins that critic2 found, and in tests lay up to 0.23 e from those of our DFT code (about 6% of Si's, and 10% of H's). ", "in_order": [{"state": "the surface before the step", "is": "a minimum", "lengths_Å": {"Si85–N94": 1.74}, "bonded_neighbours_Å": {"Si85": "F157 1.61, F160 1.62, F158 1.64, N94 1.74, N148 2.06", "N94": "Si91 1.72, Si85 1.74, Si88 1.74"}, "bader_charges_e": {"Si85": 3.23, "N94": -2.29}, "gap_eV": {"r²SCAN+rVV10": 4.06, "HSE06-D3(BJ)": 4.61}, "band_edges_from_the_vacuum_eV": {"r²SCAN+rVV10": {"highest_filled": -4.98, "lowest_empty": -0.92}, "HSE06-D3(BJ)": {"highest_filled": -5.58, "lowest_empty": -0.98}}, "dipole_e_Å": 0.16}, {"state": "the arriving gas", "is": "a molecule of CH₄O", "lengths_Å": {"O163–H167": 0.96}, "stiff_vibrations_per_cm": [1369, 1464, 1487, 1501, 2985, 3039, 3116, 3801], "bonded_neighbours_Å": {"O163": "H167 0.96, C162 1.42", "H167": "O163 0.96"}, "bader_charges_e": {"O163": -1.17, "H167": 0.61}, "homo_lumo_gap_eV": {"r²SCAN+rVV10": 6.37, "HSE06-D3(BJ)": 7.04}}, {"state": "the adsorbed complex", "is": "a minimum off the path, the lowest that was found with the gas whole, which may lie at another site", "energy_eV": -0.58, "lengths_Å": {"O163–H167": 0.97, "H167–F158": 1.82, "O163–H127": 2.1}, "stiff_vibrations_per_cm": [1421, 1462, 1484, 1500, 2988, 3052, 3102, 3638], "bonded_neighbours_Å": {"H127": "N103 1.02", "F158": "Si85 1.68", "O163": "H167 0.97, C162 1.43", "H167": "O163 0.97"}, "bader_charges_e": {"H127": 0.47, "F158": -0.86, "O163": -1.23, "H167": 0.67, "sum over the atoms from the gas": 0.0}, "gap_eV": {"r²SCAN+rVV10": 4.08, "HSE06-D3(BJ)": 4.63}, "dipole_e_Å": 0.19}, {"state": "the path's start", "is": "a minimum", "energy_eV": -0.55, "lengths_Å": {"Si85–O163": 3.55, "N94–H167": 4.23, "O163–H167": 0.99, "Si85–N94": 1.75}}, {"state": "saddle 1", "is": "a saddle", "energy_eV": 0.26, "lengths_Å": {"Si85–O163": 2.22, "N94–H167": 2.41, "O163–H167": 0.97, "Si85–N94": 1.83}, "angles_deg": {"H167–O163–Si85": 100, "N94–Si85–O163": 84, "O163–H167–N94": 99, "Si85–N94–H167": 73}, "stiff_vibrations_per_cm": [1334, 1447, 1479, 1494, 3017, 3100, 3155, 3703], "bonded_neighbours_Å": {"Si85": "F157 1.64, F158 1.64, F160 1.65, N94 1.83, N148 1.98, O163 2.22", "N94": "Si91 1.72, Si88 1.74, Si85 1.83", "O163": "H167 0.97, C162 1.44, Si85 2.22", "H167": "O163 0.97"}, "bader_charges_e": {"Si85": 3.23, "N94": -2.27, "O163": -1.22, "H167": 0.64}, "gap_eV": {"r²SCAN+rVV10": 4.09, "HSE06-D3(BJ)": 4.66}, "dipole_e_Å": 0.01}, {"state": "intermediate 1", "is": "a minimum", "energy_eV": 0.25, "lengths_Å": {"Si85–O163": 2.04, "N94–H167": 2.2, "O163–H167": 0.97, "Si85–N94": 1.87}}, {"state": "intermediate 2", "is": "a minimum", "energy_eV": 0.2, "lengths_Å": {"Si85–O163": 1.91, "N94–H167": 2.34, "O163–H167": 1.02, "Si85–N94": 1.92}}, {"state": "saddle 2", "is": "a saddle", "energy_eV": 0.35, "lengths_Å": {"Si85–O163": 1.89, "N94–H167": 1.48, "O163–H167": 1.09, "Si85–N94": 2.06}, "angles_deg": {"H167–O163–Si85": 82, "N94–Si85–O163": 74, "O163–H167–N94": 135, "Si85–N94–H167": 69}, "imaginary_wavenumber_per_cm": 515, "stiff_vibrations_per_cm": [1314, 1458, 1478, 1490, 2117, 3017, 3095, 3129], "bonded_neighbours_Å": {"Si85": "F157 1.63, F158 1.64, F160 1.65, O163 1.89, N148 1.94, N94 2.06", "N94": "Si91 1.73, Si88 1.75, Si85 2.06", "O163": "H167 1.09, C162 1.43, Si85 1.89", "H167": "O163 1.09"}, "bader_charges_e": {"Si85": 3.24, "N94": -2.19, "O163": -1.3, "H167": 0.61}, "gap_eV": {"r²SCAN+rVV10": 4.09, "HSE06-D3(BJ)": 4.65}, "dipole_e_Å": -0.02}, {"state": "the path's end", "is": "a minimum", "energy_eV": -1.06, "lengths_Å": {"Si85–O163": 1.66, "N94–H167": 1.01, "O163–H167": 2.32, "Si85–N94": 3.46}, "stiff_vibrations_per_cm": [1471, 1482, 1489, 2999, 3072, 3087, 3542], "bonded_neighbours_Å": {"Si85": "F157 1.61, F160 1.63, F158 1.63, O163 1.66, N148 1.97", "N94": "H167 1.01, Si91 1.69, Si88 1.72", "O163": "C162 1.42, Si85 1.66", "H167": "N94 1.01"}, "bader_charges_e": {"Si85": 3.26, "N94": -1.99, "O163": -1.39, "H167": 0.46}, "gap_eV": {"r²SCAN+rVV10": 4.07, "HSE06-D3(BJ)": 4.63}, "dipole_e_Å": -0.13}, {"state": "the surface after the step", "is": "a minimum", "lengths_Å": {"N94–H167": 1.01}, "stiff_vibrations_per_cm": [3597], "bonded_neighbours_Å": {"N94": "H167 1.01, Si91 1.71, Si88 1.72", "H167": "N94 1.01"}, "bader_charges_e": {"N94": -1.99, "H167": 0.44}, "gap_eV": {"r²SCAN+rVV10": 3.72, "HSE06-D3(BJ)": 4.16}, "band_edges_from_the_vacuum_eV": {"r²SCAN+rVV10": {"highest_filled": -4.27, "lowest_empty": -0.55}, "HSE06-D3(BJ)": {"highest_filled": -4.89, "lowest_empty": -0.72}}, "dipole_e_Å": 0.74}, {"state": "the leaving gas", "is": "a molecule of SiCH₃OF₃", "lengths_Å": {"Si85–O163": 1.6}, "stiff_vibrations_per_cm": [1477, 1490, 1495, 3013, 3086, 3123], "bonded_neighbours_Å": {"Si85": "F157 1.56, F160 1.57, F158 1.57, O163 1.60", "O163": "C162 1.43, Si85 1.60"}, "bader_charges_e": {"Si85": 3.28, "O163": -1.39}, "homo_lumo_gap_eV": {"r²SCAN+rVV10": 7.71, "HSE06-D3(BJ)": 8.39}}]}, "structures": {"about": "Positions in Å of the reacting groups and the atoms that hold them, with the vacuum along +z. The minima and saddles are r²SCAN+rVV10's. The slab is periodic in its plane, so two bonded atoms may be printed a cell apart.", "the path's start": "Si85 1.74 3.82 15.18; Si88 3.96 4.03 13.12; Si91 1.17 5.17 12.96; N94 2.27 3.97 13.52; N148 0.28 5.08 14.50; F157 0.54 2.98 15.83; F158 2.91 2.76 15.64; F160 2.20 5.00 16.18; C162 1.49 0.11 16.08; O163 0.77 0.42 14.90; H164 2.57 0.24 15.94; H165 1.17 0.80 16.86; H166 1.29 -0.92 16.41; H167 1.20 -0.07 14.16", "saddle 1": "Si85 1.84 4.16 15.42; Si88 4.03 4.00 13.17; Si91 1.21 5.12 13.00; N94 2.36 4.02 13.67; N148 0.26 4.93 14.51; F157 0.90 3.95 16.74; F158 3.14 3.41 16.07; F160 2.34 5.70 15.76; C162 1.53 1.12 16.21; O163 1.20 2.05 15.17; H164 2.61 1.05 16.34; H165 1.07 1.50 17.12; H166 1.12 0.14 15.95; H167 1.68 1.82 14.36", "saddle 2": "Si85 1.70 4.38 15.60; Si88 4.00 4.05 13.16; Si91 1.20 5.14 13.00; N94 2.34 4.02 13.67; N148 0.22 5.03 14.52; F157 0.78 4.38 16.95; F158 3.05 3.76 16.30; F160 2.22 5.95 15.69; C162 1.60 1.49 15.96; O163 1.15 2.62 15.20; H164 2.69 1.41 15.95; H165 1.26 1.62 16.99; H166 1.16 0.59 15.52; H167 1.69 2.83 14.27", "the path's end": "Si85 0.83 4.95 16.27; Si88 3.98 4.03 13.09; Si91 1.17 5.14 13.00; N94 2.29 3.91 13.31; N148 0.11 5.19 14.45; F157 -0.51 5.68 16.79; F158 1.47 4.77 17.76; F160 2.01 5.99 15.82; C162 1.28 2.30 16.74; O163 0.80 3.34 15.89; H164 2.34 2.45 16.99; H165 0.71 2.26 17.67; H166 1.17 1.36 16.20; H167 1.93 3.15 13.88"}, "run_times": ["search for the lowest product with the learned potential PET-MAD and D3(BJ), 4 runs (159 to 167 atoms): 529 to 945 s each on 16 vCPUs (AMD EPYC).", "relaxations with the learned potential PET-MAD and D3(BJ) (161 atoms): 590 s on 8 vCPUs (Intel Xeon).", "search for the step's paths with the learned potential PET-MAD and D3(BJ) (167 atoms): 10,855 s on 16 vCPUs (AMD EPYC).", "starts for a second search with the learned potential PET-MAD and D3(BJ) (167 atoms): 774 s on 8 vCPUs (AMD EPYC).", "searches for saddles and their ends with a learned potential, and not DFT (167 atoms): 230 s on one shared H100.", "single points on a second search's paths with the learned potential PET-MAD and D3(BJ) (167 atoms): 290 s on 4 vCPUs (AMD EPYC).", "first guesses at the step's saddles with the learned potential PET-MAD and D3(BJ) (167 atoms): 453 s on 16 vCPUs (Intel Xeon).", "relaxations with a learned potential, and not DFT (158 atoms): 23 s on one shared H100.", "checks of the proposed structures with the learned potential PET-MAD and D3(BJ) (167 atoms): 118 s on 8 vCPUs (AMD EPYC).", "single points of a molecule or a capped cluster in HSE06-D3(BJ), ωB97M-V, r²SCAN+rVV10, in a triple-zeta basis, in PySCF, 8 runs (6 to 21 atoms): 30 to 195 s each on 8 vCPUs (AMD EPYC).", "CCSD(T) of a molecule or a capped cluster in a triple-zeta basis, with MP2 in a quadruple-zeta one, in PySCF, 5 runs (15 to 21 atoms): 300 to 1,647 s each on 16 vCPUs (AMD EPYC, Intel Xeon).", "CCSD(T) of a molecule or a capped cluster in a triple-zeta basis, with MP2 in a quadruple-zeta one, in PySCF, 3 runs (6 to 12 atoms): 15 to 147 s each on 8 vCPUs (AMD EPYC, Intel Xeon)."]}